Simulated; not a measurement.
{"formula": "La6Ag3N2", "space_group": "I4/mmm", "property": "electric field gradients and quadrupole couplings", "method": {"name": "r²SCAN", "program": "dft", "known_error": "In our tests on 74 crystals, 83 quadrupole couplings of various elements lay typically 10% from the measured ones, and within 25% four times in five, though small ones can be far off."}, "notes": ["The gradients are for atoms at rest. Vzz is the tensor's principal value of largest size. A coupling is the size of eQVzz/h, for the isotope's tabulated quadrupole moment Q (Stone, IAEA, INDC(NDS)-0833, 2021). A site's number counts its element's sites in the structure's order."], "caution": "Some of these results are doubtful; see the notes after them.", "structure": {"cell": {"a": 4.914, "c": 25.319}, "sites": [["La", "4e", 0, 0, 0.2985], ["La", "8g", 0, 0.5, 0.0863], ["Ag", "2a", 0, 0, 0], ["Ag", "4e", 0, 0, 0.1736], ["N", "4e", 0, 0, 0.3883]], "relaxed_in": "r²SCAN", "starting_structure": "a calculated one from the Alexandria database"}, "values": {"sites": {"La1": {"Vzz_1e21_V_per_m2": -15.3, "asymmetry": 0.0, "isotope": "139La", "quadrupole_coupling_size_MHz": 76.0, "highest_NQR_line_MHz": 16.3}, "La2": {"Vzz_1e21_V_per_m2": -20.9, "asymmetry": 0.56, "isotope": "139La", "quadrupole_coupling_size_MHz": 104, "highest_NQR_line_MHz": 21.6}, "Ag1": {"Vzz_1e21_V_per_m2": -5.71, "asymmetry": 0.0}, "Ag2": {"Vzz_1e21_V_per_m2": 7.41, "asymmetry": 0.0}, "N": {"Vzz_1e21_V_per_m2": -1.19, "asymmetry": 0.0, "Vzz_axis": "along c (towards a neighbouring La)", "isotope": "14N", "quadrupole_coupling_size_MHz": 0.588, "highest_NQR_line_MHz": 0.441}}}, "ground_state": {"method": "r²SCAN", "program": "dft", "energy_above_hull_meV_per_atom": 81, "magnetic_order": "none"}, "notes_on_the_results": {"notes": ["By Löwdin's projections, N's p orbital along the axis of Vzz holds 1.38 electrons, and the two across it 1.34 each on average. These counts move charge from anions to cations, so they compare only between sites with like neighbours, and to about 0.03 electron. In our tests an imbalance of under 0.2 electron followed the gradient poorly.", "At La1, La2, Ag1 and Ag2, a coarser mesh of k-points may change the gradient by up to a quarter, or by 0.04 × 10²¹ V/m² where it is small."]}, "run_times": {"this_property": ["r²SCAN single point with electric field gradients (11 atoms, 675 k-points): 8 s on 16 vCPUs (AMD EPYC).", "r²SCAN single point with electric field gradients (11 atoms, 288 k-points): 26 s on 4 vCPUs (AMD EPYC).", "r²SCAN single point (11 atoms, 288 k-points): 39 s on 4 vCPUs (AMD EPYC).", "Together these used 6.5 vCPU-minutes."]}}